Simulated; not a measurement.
{"formula": "CoPt3", "space_group": "Pm-3m", "property": "magnetic ground state among collinear orders", "method": {"name": "r²SCAN", "program": "dft", "known_error": "On metals of V to Ni other than oxides and halides in our tests, it told rightly whether a magnet has a net moment or is an antiferromagnet in 82 of 96, made strong magnets' net moments 14% too large on average, and gave moments to 13 of 22 that have no magnetic order."}, "notes": ["The moments are spins alone, and a site's is that within a sphere whose radius is about 0.4 of its atom's shortest bond.", "The values with spin–orbit coupling rest on a further run, with no atom moved and the spins started along c. All the others leave it out.", "Moments that are too large can reverse the polarisation's sign, as they do in iron.", "In our tests r²SCAN made most magnetic metals' net moments too large, a few by over half. A weak moment can be several times too large, and even a large one may not be real."], "caution": "Some of these results are doubtful; see the notes after them.", "values": {"magnetic_order": "ferromagnetic", "kind_of_order_is_decided_in_this_method": false, "net_moment_μB_per_formula_unit": 3.08, "magnetisation_T": 0.62, "site_moments_μB": {"Co": 2.3, "Pt": 0.31}, "spin_polarisation_at_fermi_level_percent": -8, "with_spin_orbit": {"sizes_of_spin_moments_μB": {"Co": 2.28, "Pt": 0.29}, "net_spin_moment_μB_per_formula_unit": 3.03}, "without_it_on_the_same_k_points": {"sizes_of_spin_moments_μB": {"Co": 2.29, "Pt": 0.3}, "net_spin_moment_μB_per_formula_unit": 3.06}, "list_of_orders": [{"order": "spins opposed in 1/3 of the Co–Co pairs at 3.87 Å", "energy_meV_per_magnetic_atom": -229}, {"order": "spins opposed in 2/3 of the Co–Co pairs at 3.87 Å", "energy_meV_per_magnetic_atom": -120}, {"order": "parallel spins", "energy_meV_per_magnetic_atom": 0}, {"order": "spins opposed in all of the Co–Co pairs at 3.87 Å", "energy_meV_per_magnetic_atom": 1.3}]}, "measured": ["The measured magnetic order is ferromagnetic (quoted by Maat et al., Physical Review B, 2001).", "A real order can be non-collinear, or repeat over a longer distance than any of the few arrangements that are calculated.", "Measured: ordered moment 1.64 μB (L1_2 ordered, for Co, bulk, chemically ordered, polarized neutron scattering).", "Measured: ordered moment 0.26 μB (L1_2 ordered, for Pt, bulk, chemically ordered, polarized neutron scattering).", "Measured: ordered moment 1.64 μB (for Co, polarized neutron diffraction).", "Measured: saturation magnetisation 0.377 T.", "Measured: saturation moment per atom 0.7 μB.", "Measured: saturation moment per atom 0.61 μB."], "structure": {"cell": {"a": 3.871}, "sites": [["Co", "1a", 0, 0, 0], ["Pt", "3c", 0, 0.5, 0.5]], "relaxed_in": "r²SCAN", "starting_structure": "a measured one from the Crystallography Open Database"}, "ground_state": {"method": "r²SCAN", "program": "dft", "energy_above_hull_meV_per_atom": 0}, "notes_on_the_results": {"notes": ["By their coarse meshes of k-points, the list's energies can be several meV off.", "The polarisation is averaged over about 0.1 eV, and is negative since it favours the minority spin.", "Learned potentials relaxed some other structures of this formula and put them higher, and DFT didn't calculate them, so one may still be lower.", "The magnetic order is undecided, since the states that were compared may fill their orbitals differently. The values are for the one that ends lowest.", "This is the lowest state found from five collinear starts. The list's distances and energies, per Co, are from rougher runs with fewer k-points, on the structure relaxed from parallel spins. With the two compared states relaxed and with the full k-points, the best other state lies 49 meV per Co higher. The list leaves out the state without moments, which lies at +805.", "The rougher runs and the final ones disagree by far more than their k-points explain, so they probably reached different fillings of the orbitals. So the differences from parallel spins in the list aren't couplings of the spins, and the order is in doubt."]}}